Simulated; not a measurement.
{"formula": "SbP2", "space_group": "C2/m", "property": "relaxed structure and formation energy", "method": {"name": "r²SCAN+rVV10", "program": "dft", "known_error": "On layered crystals in our tests, it missed measured formation enthalpies by 0.08 eV per atom and volumes by 1.9% on average. Its competing phases and elements may have used any of our builds. Put on one zero, their energies agreed within 0.13 meV per atom in nine of ten, but about one magnetic run in fifty ended in another state."}, "notes": ["A learned potential took the relaxation's first steps, and DFT finished it. No distortion of lower symmetry was looked for, except any that an order of spins or orbitals brings, so the crystal may be unstable against one.", "The values with spin–orbit coupling rest on a further run, with no atom moved. All the others leave it out.", "The hull is built from a list of measured and predicted phases of these elements, in the same method. Most of those were relaxed by a learned potential and then loosely by DFT, which in a few left the potential's cell as it was.", "The states at the Fermi level are averaged over about 0.1 eV.", "A label such as P1 counts that element's sites, in the structure's order."], "values": {"formation_energy_eV_per_atom": 0.101, "energy_above_hull_meV_per_atom": 101, "cohesive_energy_eV_per_atom": 3.2, "band_gap_eV": 0.0, "states_at_fermi_level_per_eV_per_atom": 0.11, "unenhanced_sommerfeld_coefficient_mJ_per_K2_per_mol_of_atoms": 0.26, "density_g_per_cm3": 4.25, "volume_Å3_per_atom": 23.94, "magnetic_order": "none", "formation_energy_with_spin_orbit_eV_per_atom": 0.104, "band_gap_with_spin_orbit_eV": 0.0, "states_at_fermi_level_with_spin_orbit_per_eV_per_atom": 0.11, "dimensions_of_bonding": 2, "is_polar": false, "nearest_neighbours_Å": {"P–P": 2.2, "Sb–P": 2.57}, "neighbours": {"Sb": "4 P (2 at 2.57 and 2 at 3.22 Å, the nearest two 92° apart) and 1 Sb at 3.06 Å [SbP₄, all to one side, with angles of 70, 92, 97 and 162°; 2 more P at 3.58 Å]", "P1": "3 P (1 at 2.20 and 2 at 2.33 Å) and 2 Sb at 3.22 Å", "P2": "1 P at 2.20 Å and 2 Sb at 2.57 Å"}, "lowest_mixture_of_other_formulas": [{"formula": "P", "share_of_atoms": 0.667}, {"formula": "Sb", "share_of_atoms": 0.333}], "energy_above_that_mixture_meV_per_atom": 101}, "structure": {"cell": {"a": 12.414, "b": 3.701, "c": 6.295, "beta": 96.73}, "sites": [["Sb", "4i", -0.0005, 0, 0.2571], ["P", "4i", 0.307, 0, 0.5197], ["P", "4i", 0.3559, 0, 0.1947]], "relaxed_in": "r²SCAN+rVV10", "before_relaxation": {"source": "a calculated one from the Alexandria database", "space_group": "C2/m", "cell": {"a": 12.79, "b": 3.717, "c": 6.507, "beta": 95.45}, "sites": [["Sb", "4i", 0.0002, 0, 0.2686], ["P", "4i", 0.3059, 0, 0.5213], ["P", "4i", 0.3597, 0, 0.2086]]}}, "notes_on_the_results": {"notes": ["Through its 4 P, Sb shares edges with 2 Sb.", "The strongest bonds, judged by their lengths, form layers, and the shortest contact between those is Sb–Sb at 3.24 Å.", "The formation energy is relative to rhombohedral Sb and black P (measured enthalpies usually start from red P or else from white P, which lies higher).", "Another structure of this formula, one from Alexandria in space group C2/m too but with its atoms arranged differently, lies 48 meV per atom below the crystal. That structure has a formation energy of 0.053 eV per atom and 24.6 Å³ per atom, and is listed with 6 atoms in its primitive cell. On its own mesh of k-points, that structure's gap is zero in r²SCAN+rVV10.", "No moments survive from a start with parallel spins.", "Its electrons could fill whole bands, but these overlap the next by at least 0.70 eV."]}, "run_times": {"relaxation_and_ground_state": ["The learned potential PET-MAD, first guess at the structure, which DFT may not use (6 atoms): 9 s on 4 vCPUs (AMD EPYC).", "r²SCAN+rVV10 single point, 2 runs (6 atoms): 9 s (240 k-points, light settings) and 10 s (60 k-points, spin-polarised) on 4 vCPUs (Intel Xeon).", "r²SCAN+rVV10 single point (6 atoms, 240 k-points, spin-polarised, light settings): 6 s on 16 vCPUs (Intel Xeon).", "r²SCAN+rVV10 relaxation, 3 runs (6 atoms): from 12 s (270 k-points, 9 steps) to 35 s (640 k-points, 10 steps) on 16 vCPUs (Intel Xeon), summing to 64 s.", "r²SCAN+rVV10 single point with band energies (6 atoms, 384 k-points, bands at 414 k-points): 17 s on 16 vCPUs (Intel Xeon).", "r²SCAN+rVV10 single point with density of states (6 atoms, 128 k-points, 1,024-point k-mesh for the density of states): 7 s on 16 vCPUs (Intel Xeon).", "r²SCAN+rVV10+SOC single point with density of states (6 atoms, 128 k-points, 1,024-point k-mesh for the density of states): 23 s on 16 vCPUs (Intel Xeon).", "Together these used 33 vCPU-minutes."]}}